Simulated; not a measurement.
{"conductor": "TiSi2 (C54)", "space_group": "Fddd", "boundary": "(011) twin boundary", "disorientation_deg": 88, "guest": "P in place of Si", "series": ["The resistance that guests add to the (011) twin boundary of TiSi2 (C54)", "The resistance that P adds to conductors' grain boundaries"], "method": "Landauer transmission at zero bias between two semi-infinite perfect crystals, from plane-wave PAW DFT in our DFT code, in r²SCAN, PBEsol and LAK (the meta-GGA of Lebeda, Aschebrock and Kümmel), all on one structure. The junction's potential comes from a slab of 98 atoms, with about 15 Å or more of each crystal, k-points that span 38 Å or more, a Gaussian smearing of 0.1 eV and no search for lower electronic states. Each crystal's potential comes from a bulk run of its own. The plane waves fade out smoothly around 360 eV in r²SCAN, 330 eV in PBEsol and 570 eV in LAK. The conductance per area, G, is averaged over the electrons' energies at 300 K, with the atoms at rest, and is summed over 1,481 inequivalent k-points in r²SCAN, which the program refined. With G₁ and G₂ the perfect crystals' ballistic conductances, the specific resistance is 1/G − (1/G₁ + 1/G₂)/2, a formula that takes the arriving electrons' directions to be randomised. 1 fΩ m² is 10⁻¹⁵ Ω m². Those sizes and methods are of the cell with 3.53 guests per nm². The clean boundary has the same cutoffs, in its own repeat.", "structure_found_by": "The clean boundary is flat, ordered and at 0 K. 1,394 trials on interatomic potentials, ranked by the learned potential PET-MAD, proposed its forms, at the crystal's own composition. r²SCAN relaxed the best in a periodic bicrystal, whose boundaries are about 12 Å apart, and this is the lowest that ended soundly, or the simplest that ties with it. It was then set between two perfect crystals at r²SCAN's lattice, which were held at the offset of that bicrystal's grains, and r²SCAN relaxed the 19 Å between them again, in a slab with about 7 Å or more of each. At 0.88 guests per nm², a learned potential proposed the guest's sites, r²SCAN relaxed 2 of them, and the lowest sound one was taken. Each denser cell starts from that site in a smaller repeat, with no new search, so it needn't be the lowest form at its coverage, and whether it would form wasn't calculated. Every cell was relaxed as a bicrystal with guests at one of its two boundaries, whose grains could part and slide, and then between perfect crystals as the clean one was. The guests are an ordered array, and not a random one. The dilute guest had no moment over 0.1 μB, so no cell has spin.", "tests": "On 15 ordered grain boundaries in 11 conductors, 25 Å of each crystal in the slab changed the resistance by at most 0.5%. Relaxing a region about 10 Å thicker around each of those boundaries changed its resistance by at most 2%. As a second code, SIESTA with TBtrans repeated 200 of our smaller ordered boundaries in PBEsol, on the same structures and by the same formula. Of those, 95 had a guest, and 183 were drawn at random. It gave no result on 2 more. Our DFT code's whole resistance differed from SIESTA's by a median 1.3%, and by at most 20%. In seven null tests, in which the guest was the host's own atom in a shaken supercell, the resistance came within 1.5% of the clean boundary's, and our margin for a real change is twice that. Without the refined run, what the guests add in the main method moved by a median 0.2% of the clean boundary's resistance, and by at most 3%, in 51 cells of 19 cases. A null test at copper's coherent twin was then 3.6% off, so without that run the margin is 7% at a boundary that reflects under a tenth.", "lab_check": "We found no usable measurement of what a known amount of an impurity adds to a boundary's resistance. On elemental metals' clean boundaries this method missed its lab check, as in earlier studies, since real polycrystals resisted up to several times as much.", "the_dilute_site": {"about": "In r²SCAN, PBEsol and RPBE, on r²SCAN's structures, scaled to each method's lattice, at a fixed length and at 0 K. A negative energy favours the boundary over the guest's lowest such site in the bulk. In 20 tests, twice the area moved such an energy by about 0.04 eV on average (3 to 6% of the mean size), and by 0.2 eV at most. The lab check above isn't of these energies.", "sort": "in place of Si", "distance_from_the_boundary's_plane_A": 1.97, "segregation_energy_eV": {"r²SCAN": 0.03, "PBEsol": 0.04, "RPBE": 0.03}}, "by_coverage": [{"guests_per_nm2": 0.88, "guests'_spacing_along_their_rows_and_between_those_A": [11.2, 10.1], "doubts": ["Some of these results are doubtful; see the notes after them."], "results": {"r²SCAN": {"specific_resistance_fOhm_m2": 0.849, "conductance_per_fOhm_m2": 0.4027, "perfect_crystal's_ballistic_conductance_per_fOhm_m2": 0.612, "percent_of_channels_reflected": 34.2, "program's_estimate_of_the_k_sum's_error_in_the_conductance_percent": 0.7}, "PBEsol": {"specific_resistance_fOhm_m2": 0.808, "conductance_per_fOhm_m2": 0.4092, "perfect_crystal's_ballistic_conductance_per_fOhm_m2": 0.611, "percent_of_channels_reflected": 33.1, "program's_estimate_of_the_k_sum's_error_in_the_conductance_percent": 0.6}, "LAK": {"specific_resistance_fOhm_m2": 0.837, "conductance_per_fOhm_m2": 0.4062, "perfect_crystal's_ballistic_conductance_per_fOhm_m2": 0.615, "percent_of_channels_reflected": 34.0, "program's_estimate_of_the_k_sum's_error_in_the_conductance_percent": 0.7}}, "clean_boundary's_specific_resistance_fOhm_m2": {"r²SCAN": 0.827, "PBEsol": 0.783, "LAK": 0.814}, "added_resistance_fOhm_m2": {"r²SCAN": 0.022, "PBEsol": 0.024, "LAK": 0.023}, "added_as_percent_of_the_clean": {"r²SCAN": 3, "PBEsol": 3, "LAK": 3}, "agreement": "The change is within our margin of 3% in some of the methods.", "in_r²SCAN": {"guest's_neighbours_within_1.25_times_its_shortest_bonds_A": {"Si": [2.46, 2.66, 2.76, 2.79, 2.8], "Ti": [2.5, 2.53, 2.71, 2.72, 2.73]}, "widening_over_the_clean_boundary_A": -0.01, "grains'_slide_from_the_start_A": 0.0, "largest_change_in_a_distance_under_3.5_A_from_the_start_A": 0.01, "guest's_Bader_charge_e": -1.19}, "notes_on_the_results": {"doubts": ["In r²SCAN and PBEsol and LAK this cell or the clean one lacks the second, refined self-consistent run, so their difference is less sure."]}}, {"guests_per_nm2": 3.53, "guests'_spacing_along_their_rows_and_between_those_A": [4.8, 5.9], "doubts": ["Some of these results are doubtful; see the notes after them."], "results": {"r²SCAN": {"specific_resistance_fOhm_m2": 0.998, "conductance_per_fOhm_m2": 0.3798, "perfect_crystal's_ballistic_conductance_per_fOhm_m2": 0.612, "percent_of_channels_reflected": 37.9, "program's_estimate_of_the_k_sum's_error_in_the_conductance_percent": 0.6}, "PBEsol": {"specific_resistance_fOhm_m2": 0.958, "conductance_per_fOhm_m2": 0.3855, "perfect_crystal's_ballistic_conductance_per_fOhm_m2": 0.611, "percent_of_channels_reflected": 36.9, "program's_estimate_of_the_k_sum's_error_in_the_conductance_percent": 0.6}, "LAK": {"specific_resistance_fOhm_m2": 0.995, "conductance_per_fOhm_m2": 0.3819, "perfect_crystal's_ballistic_conductance_per_fOhm_m2": 0.616, "percent_of_channels_reflected": 38.0, "program's_estimate_of_the_k_sum's_error_in_the_conductance_percent": 0.6}}, "clean_boundary's_specific_resistance_fOhm_m2": {"r²SCAN": 0.827, "PBEsol": 0.783, "LAK": 0.814}, "added_resistance_fOhm_m2": {"r²SCAN": 0.172, "PBEsol": 0.175, "LAK": 0.181}, "added_as_percent_of_the_clean": {"r²SCAN": 21, "PBEsol": 22, "LAK": 22}, "agreement": "All 3 methods with a value have it raise the resistance, by 21% to 22%.", "in_r²SCAN": {"guest's_neighbours_within_1.25_times_its_shortest_bonds_A": {"Si": [2.46, 2.66, 2.74, 2.75, 2.77], "Ti": [2.5, 2.53, 2.72, 2.73, 2.75]}, "widening_over_the_clean_boundary_A": -0.03, "grains'_slide_from_the_start_A": 0.02, "largest_change_in_a_distance_under_3.5_A_from_the_start_A": 0.06, "guest's_Bader_charge_e": -1.18}, "notes_on_the_results": {"doubts": ["In r²SCAN and PBEsol and LAK this cell or the clean one lacks the second, refined self-consistent run, so their difference is less sure."]}}], "the_boundary": {"about": "In r²SCAN, for the clean boundary in the periodic bicrystal. A bond joins unlike atoms within 3.47 Å. An atom is disturbed if its neighbours lie, as a root mean square, over a tenth of the shortest bond from their places in either grain.", "lattice_constants_A": [4.779, 8.228, 8.521], "energy_J_m2": 0.273, "excess_volume_A3_per_A2": 0.12, "repeat's_area_A2": 28.3, "the_boundary's_plane_is": "a mirror", "disturbed_atoms_per_nm2": 35.3, "net_bonds_missing_per_nm2": 0.0, "shortest_distances_A": {"bicrystal": {"Si–Si": 2.31, "Si–Ti": 2.48, "Ti–Ti": 3.18}, "bulk": {"Si–Si": 2.52, "Si–Ti": 2.55, "Ti–Ti": 3.19}}}, "structure_at_3.53_guests_per_nm2": {"guest's_place_among_the_atoms_between_counted_from_0": 15, "repeat_in_the_plane_A": [[4.7789, 0.0, 0.0], [0.0, 5.9227, 0.0]], "lower_crystal": {"fills_the_heights_below_A": 2.527, "vectors_A": [[-4.7789, 0.0, 0.0], [0.0, -5.9227, 0.0], [2.3894, 2.8576, 2.9596]], "atoms_A": [["Ti", 4.18, 1.478, 5.968], ["Ti", 2.985, 1.582, 3.008], ["Si", 1.79, 0.757, -0.913], ["Si", 1.79, 2.615, 1.01], ["Si", 2.985, -0.347, 1.01], ["Si", 2.985, 3.511, 5.006]]}, "atoms_between_A": [["Ti", 1.789, 4.543, 3.01], ["Ti", 2.986, 1.581, 3.009], ["Si", 4.179, 5.473, 3.973], ["Si", 0.595, 2.512, 3.971], ["Si", 2.993, 3.513, 5.005], ["Si", 1.785, 0.548, 4.999], ["Ti", 0.595, 4.437, 5.967], ["Ti", 4.185, 1.48, 5.974], ["Si", 1.792, 2.382, 6.899], ["Si", 2.975, 5.367, 6.92], ["Si", 0.598, 0.425, 7.929], ["Si", 4.152, 3.436, 7.935], ["Ti", 1.753, 4.309, 8.926], ["Ti", 3.013, 1.424, 8.946], ["Si", 4.185, 5.281, 9.918], ["P", 0.638, 2.288, 9.972], ["Si", 1.815, 0.288, 10.775], ["Si", 3.02, 3.347, 10.821], ["Ti", 4.166, 1.291, 11.891], ["Ti", 0.643, 4.202, 11.906], ["Si", 1.781, 0.327, 13.079], ["Si", 3.01, 3.278, 13.103], ["Si", 4.186, 5.291, 13.907], ["Si", 0.611, 2.322, 13.922], ["Ti", 1.784, 4.367, 14.951], ["Ti", 3.009, 1.397, 14.952], ["Si", 0.598, 0.468, 15.905], ["Si", 4.194, 3.43, 15.905], ["Si", 2.998, 5.381, 16.941], ["Si", 1.796, 2.421, 16.942], ["Ti", 4.19, 1.498, 17.895], ["Ti", 0.605, 4.46, 17.896], ["Si", 2.997, 3.527, 18.862], ["Si", 1.797, 0.566, 18.862], ["Si", 4.189, 5.492, 19.892], ["Si", 0.605, 2.53, 19.892], ["Ti", 2.995, 1.6, 20.856], ["Ti", 1.799, 4.562, 20.857]], "upper_crystal": {"fills_the_heights_above_A": 21.337, "vectors_A": [[4.7789, 0.0, 0.0], [0.0, 5.9227, 0.0], [-2.3894, -2.8576, 2.9596]], "atoms_A": [["Ti", 0.605, 4.46, 17.896], ["Ti", 1.8, 4.356, 14.937], ["Si", 2.994, 5.181, 11.015], ["Si", 2.994, 3.324, 12.939], ["Si", 1.8, 6.285, 12.939], ["Si", 1.8, 2.427, 16.935]]}}, "notes_on_the_results": {"doubts": ["In r²SCAN the guest hardly binds to this boundary, if at all, so it wouldn't gather there. Its site lies 2.0 Å from the plane."]}, "run_times": ["r²SCAN relaxation between two leads, in our DFT code (66 atoms): 9 s on one H200.", "r²SCAN relaxation of a bicrystal and its third vector, in our DFT code (192 atoms): 126 s on 32 vCPUs (AMD EPYC).", "r²SCAN relaxation of a bicrystal and its third vector, in our DFT code (192 atoms): 12 s on one H200.", "r²SCAN relaxation between two leads, in our DFT code, 2 runs (66 to 264 atoms): 89 to 251 s each on 32 vCPUs (AMD EPYC).", "r²SCAN transmission in our DFT code (392 atoms): 557 s on one H100.", "PBEsol transmission in our DFT code (392 atoms): 612 s on one H100.", "LAK transmission in our DFT code (392 atoms): 891 s on one H100.", "r²SCAN transmission in our DFT code, 2 runs (98 atoms): 731 to 1,299 s each on 32 vCPUs (AMD EPYC, Intel Xeon).", "PBEsol transmission in our DFT code, 2 runs (98 atoms): 476 to 677 s each on 32 vCPUs (AMD EPYC, Intel Xeon).", "LAK transmission in our DFT code, 2 runs (98 atoms): 1,071 to 1,517 s each on 32 vCPUs (AMD EPYC, Intel Xeon).", "r²SCAN relaxation of a bicrystal and its third vector, in our DFT code, 2 runs (48 atoms): 20 to 36 s each on 16 vCPUs (AMD EPYC)."]}